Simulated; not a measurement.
{"material": "Si₀.₄₀₆₂₅Ge₀.₅₉₃₇₅/Si on Si₀.₇₅Ge₀.₂₅(001)", "family": "junctions of silicon, germanium and tin", "design": {"substrate": "Si0.75Ge0.25", "face": "001", "first": "Si0.40625Ge0.59375", "second": "Si"}, "junction": "Si₀.₄₀₆₂₅Ge₀.₅₉₃₇₅/Si on Si₀.₇₅Ge₀.₂₅(001)", "substrate": "Si0.75Ge0.25", "face": "001", "method": "VASP. Each layer is strained to the substrate's lattice and relaxed in r²SCAN+rVV10. Its band edges are HSE06's, plus the shift that spin–orbit coupling gives the valence edge in r²SCAN. A superlattice of the two, relaxed in r²SCAN, lines them up. An alloy's conduction edge is the centre of its lowest unfolded valley. Its valence edge comes from the centre of its cell's three top levels, split again by the standard three-band formula, with its parents' calculated splitting under this strain and the cell's own strength of spin–orbit coupling.", "check_against_measurements": {"summary": "Against 19 measured junctions on (001), the barrier for holes missed by 0.10 eV on average, which passed narrowly. Most were measured by only one laboratory each, 17 have pure silicon as one side, and only three differ in tin, by up to 10%. The four barriers for electrons all join silicon to alloys with at most 35% germanium, so those in germanium-rich or tin alloys are unchecked, as are junctions of germanium with its tin alloys, the (110) face and the gaps.", "properties": {"barrier for holes": {"bar": "met", "least_change_taken_as_resolved": "0.2 eV"}, "barrier for electrons": {"bar": "missed, with only four measured junctions against the six needed, though those were 0.05 eV off on average", "least_change_taken_as_resolved": "0.2 eV"}}}, "limits": "The atoms are at rest and the interfaces abrupt. Each layer is taken as coherent and uniform, whether or not it could be grown so. This method's gaps are mostly too small, by up to about 0.3 eV in cubic III–V compounds, 0.5 in cubic II–VI ones and 0.9 in ZnO, so it can close a narrow gap that is really open. Against the centre of the top levels in cells of 256 atoms, in r²SCAN without spin–orbit coupling, an alloy's valence edge was mostly within 0.04 eV, but up to 0.12 too low in alloys of very unlike anions, whose highest, partly localised level lay up to 0.18 above it. The small cell also mixes the valleys, so the conduction edge can lie 0.3 eV above the cell's lowest level, and is then uncertain by about 0.1.", "definition": "A barrier is the step in energy that a carrier meets in passing from the first layer into the second, as the mean of the superlattice's two interfaces. For electrons it is the second layer's conduction edge less the first's, and for holes the first layer's valence edge less the second's.", "barriers_eV": {"HSE06": {"electrons": -0.367, "holes": 0.431}, "HSE06 with spin–orbit coupling": {"electrons": -0.367, "holes": 0.495}}, "alignment_as_calculated": "of type II, with electrons in the second layer and holes in the first, whose edges lie 0.47 eV apart", "first_layer": {"material": "Si0.40625Ge0.59375", "cell": "one special quasirandom structure of 32 atoms", "unstrained_a_by_Vegards_law_A": 5.561, "mean_strain_in_plane_percent": -1.35, "strain_along_growth_axis_percent": 0.76, "mean_tensile_stress_in_plane_GPa": -2.0, "mean_bond_lengths_A": {"Ge–Ge": 2.426, "Si–Ge": 2.383, "Si–Si": 2.352}, "band_gap_eV": {"HSE06": 0.901, "HSE06 with spin–orbit coupling": 0.834}, "HSE06_valleys_above_conduction_edge_eV": {"Δ": [0.0, 0.0, 0.17], "X": [0.14, 0.12, 0.26], "L": [0.42, 0.43, 0.44, 0.44], "Γ": [1.42]}, "splitting_of_top_two_valence_bands_from_its_parents_under_this_strain_eV": 0.084, "small_cells_own_highest_level_above_the_valence_edge_eV": 0.002, "structure_before_relaxing": {"cell_A": [[7.758, 0.0, 0.0], [0.0, 7.758, 0.0], [0.0, 0.0, 11.265]], "symbols": ["Si", "Si", "Ge", "Ge", "Ge", "Si", "Si", "Ge", "Ge", "Ge", "Ge", "Ge", "Ge", "Si", "Ge", "Ge", "Si", "Ge", "Si", "Ge", "Ge", "Si", "Ge", "Si", "Si", "Ge", "Ge", "Si", "Ge", "Ge", "Si", "Si"], "positions_A": [[0.0, 0.0, 0.704], [1.94, 0.0, 2.112], [1.94, 1.94, 3.52], [0.0, 1.94, 4.928], [0.0, 0.0, 6.336], [1.94, 0.0, 7.745], [1.94, 1.94, 9.153], [0.0, 1.94, 10.561], [0.0, 3.879, 0.704], [1.94, 3.879, 2.112], [1.94, 5.819, 3.52], [0.0, 5.819, 4.928], [0.0, 3.879, 6.336], [1.94, 3.879, 7.745], [1.94, 5.819, 9.153], [0.0, 5.819, 10.561], [3.879, 0.0, 0.704], [5.819, 0.0, 2.112], [5.819, 1.94, 3.52], [3.879, 1.94, 4.928], [3.879, 0.0, 6.336], [5.819, 0.0, 7.745], [5.819, 1.94, 9.153], [3.879, 1.94, 10.561], [3.879, 3.879, 0.704], [5.819, 3.879, 2.112], [5.819, 5.819, 3.52], [3.879, 5.819, 4.928], [3.879, 3.879, 6.336], [5.819, 3.879, 7.745], [5.819, 5.819, 9.153], [3.879, 5.819, 10.561]]}, "structure_after_relaxing": {"cell_A": [[7.758, 0.0, 0.0], [0.0, 7.758, 0.0], [0.0, 0.0, 11.207]], "symbols": ["Si", "Si", "Ge", "Ge", "Ge", "Si", "Si", "Ge", "Ge", "Ge", "Ge", "Ge", "Ge", "Si", "Ge", "Ge", "Si", "Ge", "Si", "Ge", "Ge", "Si", "Ge", "Si", "Si", "Ge", "Ge", "Si", "Ge", "Ge", "Si", "Si"], "positions_A": [[0.024, -0.0, 0.714], [1.951, -0.008, 2.047], [1.946, 1.906, 3.462], [-0.023, 1.931, 4.888], [-0.003, 0.004, 6.367], [1.956, 0.024, 7.731], [1.975, 1.935, 9.096], [0.035, 1.906, 10.494], [-0.005, 3.88, 0.689], [1.977, 3.888, 2.069], [1.974, 5.855, 3.486], [0.012, 5.826, 4.911], [0.027, 3.873, 6.337], [1.953, 3.854, 7.735], [1.97, 5.822, 9.1], [-0.022, 5.854, 10.499], [3.856, 0.003, 0.669], [5.809, 0.025, 2.069], [5.81, 1.934, 3.49], [3.901, 1.927, 4.892], [3.881, -0.022, 6.331], [5.802, -0.027, 7.737], [5.785, 1.907, 9.123], [3.848, 1.933, 10.517], [3.883, 3.877, 0.643], [5.78, 3.853, 2.091], [5.786, 5.823, 3.514], [3.868, 5.831, 4.915], [3.852, 3.9, 6.302], [5.807, 3.908, 7.743], [5.789, 5.852, 9.128], [3.898, 5.827, 10.521]]}}, "second_layer": {"material": "Si", "cell": "four atoms", "unstrained_a_by_Vegards_law_A": 5.432, "mean_strain_in_plane_percent": 0.99, "strain_along_growth_axis_percent": -0.77, "mean_tensile_stress_in_plane_GPa": 1.8, "mean_bond_lengths_A": {"Si–Si": 2.362}, "band_gap_eV": {"HSE06": 0.964, "HSE06 with spin–orbit coupling": 0.961}, "HSE06_valleys_above_conduction_edge_eV": {"Δ": [0.16, 0.16, 0.0], "X": [0.31, 0.31, 0.16], "L": [1.12, 1.12, 1.12, 1.12], "Γ": [2.22]}, "r2SCAN_splitting_of_top_two_valence_bands_eV": 0.117, "structure_before_relaxing": {"cell_A": [[3.879, 0.0, 0.0], [0.0, 3.879, 0.0], [0.0, 0.0, 5.382]], "symbols": ["Si", "Si", "Si", "Si"], "positions_A": [[0.0, 0.0, 0.673], [1.94, 0.0, 2.018], [1.94, 1.94, 3.364], [0.0, 1.94, 4.709]]}, "structure_after_relaxing": {"cell_A": [[3.879, 0.0, 0.0], [0.0, 3.879, 0.0], [0.0, 0.0, 5.39]], "symbols": ["Si", "Si", "Si", "Si"], "positions_A": [[-0.0, 0.0, 0.674], [1.94, -0.0, 2.021], [1.94, 1.94, 3.369], [0.0, 1.94, 4.716]]}}, "superlattice_before_relaxing": {"cell_A": [[7.758, 0.0, 0.0], [0.0, 7.758, 0.0], [0.0, 0.0, 32.981]], "symbols": ["Si", "Si", "Ge", "Ge", "Ge", "Si", "Si", "Ge", "Ge", "Ge", "Ge", "Ge", "Ge", "Si", "Ge", "Ge", "Si", "Ge", "Si", "Ge", "Ge", "Si", "Ge", "Si", "Si", "Ge", "Ge", "Si", "Ge", "Ge", "Si", "Si", "Si", "Si", "Ge", "Ge", "Ge", "Ge", "Ge", "Ge", "Si", "Ge", "Si", "Ge", "Si", "Ge", "Ge", "Si", "Si", "Si", "Si", "Si", "Si", "Si", "Si", "Si", "Si", "Si", "Si", "Si", "Si", "Si", "Si", "Si", "Si", "Si", "Si", "Si", "Si", "Si", "Si", "Si", "Si", "Si", "Si", "Si", "Si", "Si", "Si", "Si", "Si", "Si", "Si", "Si", "Si", "Si", "Si", "Si", "Si", "Si", "Si", "Si", "Si", "Si", "Si", "Si"], "positions_A": [[0.024, 7.758, 0.714], [1.951, 7.751, 2.047], [1.946, 1.906, 3.462], [7.735, 1.931, 4.888], [7.755, 0.004, 6.367], [1.956, 0.024, 7.731], [1.975, 1.935, 9.096], [0.035, 1.906, 10.494], [7.754, 3.88, 0.689], [1.977, 3.888, 2.069], [1.974, 5.855, 3.486], [0.012, 5.826, 4.911], [0.027, 3.873, 6.337], [1.953, 3.854, 7.735], [1.97, 5.822, 9.1], [7.737, 5.854, 10.499], [3.856, 0.003, 0.669], [5.809, 0.025, 2.069], [5.81, 1.934, 3.49], [3.901, 1.927, 4.892], [3.881, 7.736, 6.331], [5.802, 7.732, 7.737], [5.785, 1.907, 9.123], [3.848, 1.933, 10.517], [3.883, 3.877, 0.643], [5.78, 3.853, 2.091], [5.786, 5.823, 3.514], [3.868, 5.831, 4.915], [3.852, 3.9, 6.302], [5.807, 3.908, 7.743], [5.789, 5.852, 9.128], [3.898, 5.827, 10.521], [0.024, 7.758, 11.921], [1.951, 7.751, 13.254], [1.946, 1.906, 14.669], [7.735, 1.931, 16.094], [7.754, 3.88, 11.896], [1.977, 3.888, 13.276], [1.974, 5.855, 14.693], [0.012, 5.826, 16.118], [3.856, 0.003, 11.876], [5.809, 0.025, 13.276], [5.81, 1.934, 14.697], [3.901, 1.927, 16.099], [3.883, 3.877, 11.85], [5.78, 3.853, 13.298], [5.786, 5.823, 14.721], [3.868, 5.831, 16.121], [0.0, 0.0, 17.484], [1.94, 0.0, 18.832], [1.94, 1.94, 20.179], [0.0, 1.94, 21.527], [0.0, 0.0, 22.874], [1.94, 0.0, 24.222], [1.94, 1.94, 25.569], [0.0, 1.94, 26.917], [0.0, 0.0, 28.264], [1.94, 0.0, 29.612], [1.94, 1.94, 30.959], [0.0, 1.94, 32.307], [0.0, 3.879, 17.484], [1.94, 3.879, 18.832], [1.94, 5.819, 20.179], [0.0, 5.819, 21.527], [0.0, 3.879, 22.874], [1.94, 3.879, 24.222], [1.94, 5.819, 25.569], [0.0, 5.819, 26.917], [0.0, 3.879, 28.264], [1.94, 3.879, 29.612], [1.94, 5.819, 30.959], [0.0, 5.819, 32.307], [3.879, 0.0, 17.484], [5.819, 0.0, 18.832], [5.819, 1.94, 20.179], [3.879, 1.94, 21.527], [3.879, 0.0, 22.874], [5.819, 0.0, 24.222], [5.819, 1.94, 25.569], [3.879, 1.94, 26.917], [3.879, 0.0, 28.264], [5.819, 0.0, 29.612], [5.819, 1.94, 30.959], [3.879, 1.94, 32.307], [3.879, 3.879, 17.484], [5.819, 3.879, 18.832], [5.819, 5.819, 20.179], [3.879, 5.819, 21.527], [3.879, 3.879, 22.874], [5.819, 3.879, 24.222], [5.819, 5.819, 25.569], [3.879, 5.819, 26.917], [3.879, 3.879, 28.264], [5.819, 3.879, 29.612], [5.819, 5.819, 30.959], [3.879, 5.819, 32.307]]}, "superlattice_after_relaxing": {"cell_A": [[7.758, 0.0, 0.0], [0.0, 7.758, 0.0], [0.0, 0.0, 32.981]], "symbols": ["Si", "Si", "Ge", "Ge", "Ge", "Si", "Si", "Ge", "Ge", "Ge", "Ge", "Ge", "Ge", "Si", "Ge", "Ge", "Si", "Ge", "Si", "Ge", "Ge", "Si", "Ge", "Si", "Si", "Ge", "Ge", "Si", "Ge", "Ge", "Si", "Si", "Si", "Si", "Ge", "Ge", "Ge", "Ge", "Ge", "Ge", "Si", "Ge", "Si", "Ge", "Si", "Ge", "Ge", "Si", "Si", "Si", "Si", "Si", "Si", "Si", "Si", "Si", "Si", "Si", "Si", "Si", "Si", "Si", "Si", "Si", "Si", "Si", "Si", "Si", "Si", "Si", "Si", "Si", "Si", "Si", "Si", "Si", "Si", "Si", "Si", "Si", "Si", "Si", "Si", "Si", "Si", "Si", "Si", "Si", "Si", "Si", "Si", "Si", "Si", "Si", "Si", "Si"], "positions_A": [[0.018, 7.756, 0.684], [1.943, 7.755, 2.033], [1.942, 1.901, 3.461], [7.735, 1.929, 4.89], [7.756, 0.003, 6.371], [1.957, 0.024, 7.733], [1.976, 1.935, 9.097], [0.037, 1.905, 10.496], [7.753, 3.881, 0.666], [1.971, 3.882, 2.068], [1.971, 5.858, 3.476], [0.015, 5.827, 4.913], [0.029, 3.873, 6.339], [1.954, 3.853, 7.737], [1.971, 5.822, 9.101], [7.737, 5.856, 10.501], [3.862, 0.003, 0.677], [5.817, 0.019, 2.068], [5.815, 1.932, 3.485], [3.902, 1.927, 4.887], [3.881, 7.736, 6.33], [5.801, 7.731, 7.738], [5.784, 1.905, 9.126], [3.847, 1.932, 10.517], [3.884, 3.875, 0.657], [5.787, 3.858, 2.093], [5.789, 5.824, 3.519], [3.865, 5.831, 4.911], [3.851, 3.901, 6.3], [5.807, 3.909, 7.744], [5.788, 5.853, 9.13], [3.898, 5.828, 10.521], [0.027, 7.759, 11.925], [1.953, 7.749, 13.261], [1.949, 1.911, 14.669], [7.736, 1.936, 16.096], [7.754, 3.88, 11.897], [1.98, 3.89, 13.274], [1.979, 5.85, 14.702], [0.003, 5.823, 16.119], [3.854, 0.003, 11.876], [5.806, 0.027, 13.274], [5.807, 1.933, 14.698], [3.899, 1.93, 16.116], [3.883, 3.877, 11.847], [5.776, 3.852, 13.298], [5.781, 5.825, 14.715], [3.877, 5.83, 16.139], [-0.004, 0.005, 17.505], [1.94, 0.002, 18.839], [1.941, 1.941, 20.185], [-0.001, 1.941, 21.528], [-0.0, 0.001, 22.875], [1.939, 0.0, 24.222], [1.939, 1.94, 25.568], [-0.0, 1.941, 26.915], [0.001, -0.0, 28.259], [1.942, -0.001, 29.602], [1.941, 1.936, 30.948], [0.004, 1.912, 32.291], [0.001, 3.875, 17.496], [1.942, 3.877, 18.834], [1.938, 5.818, 20.181], [0.001, 5.818, 21.531], [0.0, 3.878, 22.876], [1.939, 3.879, 24.222], [1.939, 5.818, 25.568], [-0.001, 5.818, 26.915], [-0.001, 3.88, 28.264], [1.939, 3.88, 29.609], [1.942, 5.822, 30.955], [-0.002, 5.846, 32.289], [3.883, -0.019, 17.502], [5.818, -0.003, 18.847], [5.817, 1.943, 20.182], [3.879, 1.941, 21.531], [3.879, -0.0, 22.876], [5.819, -0.0, 24.222], [5.819, 1.94, 25.568], [3.879, 1.942, 26.914], [3.879, -0.0, 28.254], [5.816, 0.0, 29.599], [5.818, 1.93, 30.954], [3.876, 1.934, 32.3], [3.877, 3.898, 17.483], [5.816, 3.883, 18.832], [5.82, 5.816, 20.188], [3.878, 5.818, 21.53], [3.879, 3.88, 22.877], [5.819, 3.879, 24.222], [5.819, 5.818, 25.568], [3.88, 5.817, 26.913], [3.88, 3.879, 28.264], [5.819, 3.879, 29.615], [5.816, 5.828, 30.952], [3.882, 5.823, 32.307]]}, "run_times": ["r²SCAN+rVV10 relaxation of a strained layer in VASP, 2 runs (4 to 32 atoms): 111 to 1,539 s each on 16 vCPUs (AMD EPYC).", "r²SCAN and HSE06 levels of a strained layer in VASP, 2 runs (4 to 32 atoms): 34 to 1,822 s each on 16 vCPUs (AMD EPYC, Intel Xeon).", "r²SCAN levels of a strained layer, without and with spin–orbit coupling, in VASP, 2 runs (4 to 32 atoms): 35 to 753 s each on 16 vCPUs (AMD EPYC, Intel Xeon).", "r²SCAN relaxation of the superlattice in VASP (96 atoms): 380 s on 60 vCPUs (AMD EPYC)."]}